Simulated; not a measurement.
{"series": "dissociative adsorption, as the top layers change (reaction: Si₂H₆(g) → SiH₃* + SiH₃*; crystal: Ge; face: (001)-2×1; cover of the other sites: none; site: whichever two nearby dimer atoms give the lowest path)", "what_changes": "the top layers", "about": "These values are gathered from the members' own records, and the series may have further members that aren't given here. A pair of members is compared in the methods that have both. The methods disagree on it if two put it in opposite orders, each by more than any stated margin, and it's otherwise too close to tell if one is within that margin. Signs are counted likewise. A percentage is null where the mean size is within the margin. Agreement between methods doesn't show that they're right.", "quantities": [{"quantity": "the barrier from the lowest earlier minimum on the surface to the saddle, in eV", "methods_and_checks": ["Plane-wave PAW DFT on slabs in the DFT code, with no zero-point terms. A learned potential proposed the structures, r²SCAN+rVV10 converged them, and any other method is a single point on those. This sort of step missed our check against measurements. Against 3 measured activation energies of hydrides' and HCl's sticking on Si(001) and Ge(001), with zero-point terms added and the lowest of our mechanisms for each, r²SCAN+rVV10 was off by 0.33 eV on average (98% of their mean size), and too low in each. On the same structures the error was 0.26 eV (77%) in HSE06-D3(BJ), 0.21 eV (62%) in rev-vdW-DF2, 0.19 eV (57%) in RPBE. An apparent activation energy of sticking is only a rough measure of the saddle's energy from the gas. RPBE has no dispersion term, so can put a state that dispersion binds, as it does a large adsorbed molecule, far too high. The methods' agreement is therefore also counted without it."], "members": [{"member": "the crystal's own, at whichever two nearby dimer atoms give the lowest path (bare Ge and bare Ge)", "note": "Its own record lists a doubt.", "r²SCAN+rVV10": 0.91, "HSE06-D3(BJ)": 1.05, "rev-vdW-DF2": 0.96, "RPBE": 0.72}, {"member": "with its top layer of Si, at whichever two nearby dimer atoms give the lowest path (bare Si and bare Si)", "note": "Its own record lists a doubt.", "r²SCAN+rVV10": 0.66, "HSE06-D3(BJ)": 0.73, "rev-vdW-DF2": 0.69, "RPBE": 0.52}], "agreement": {"margin": 0.03, "all methods but RPBE": {"on_each_member's_sign": {"agree": 2, "disagree": 0}, "on_each_pair's_order": {"agree": 1, "disagree": 0}}, "all methods": {"on_each_member's_sign": {"agree": 2, "disagree": 0}, "on_each_pair's_order": {"agree": 1, "disagree": 0}}, "HSE06-D3(BJ) against r²SCAN+rVV10": {"on_each_member's_sign": {"agree": 2, "disagree": 0}, "on_each_pair's_order": {"agree": 1, "disagree": 0}, "mean_difference": 0.105, "mean_absolute_difference_as_percent_of_the_mean_size": 13.4, "mean_absolute_difference_in_changes_between_members_as_percent_of_their_mean_size": 28.0}, "rev-vdW-DF2 against r²SCAN+rVV10": {"on_each_member's_sign": {"agree": 2, "disagree": 0}, "on_each_pair's_order": {"agree": 1, "disagree": 0}, "mean_difference": 0.04, "mean_absolute_difference_as_percent_of_the_mean_size": 5.1, "mean_absolute_difference_in_changes_between_members_as_percent_of_their_mean_size": 8.0}, "RPBE against r²SCAN+rVV10": {"on_each_member's_sign": {"agree": 2, "disagree": 0}, "on_each_pair's_order": {"agree": 1, "disagree": 0}, "mean_difference": -0.165, "mean_absolute_difference_as_percent_of_the_mean_size": 21.0, "mean_absolute_difference_in_changes_between_members_as_percent_of_their_mean_size": 20.0}}}, {"quantity": "the largest rise on the whole way from the reactants to the products, any desorption included, in eV", "methods_and_checks": ["Plane-wave PAW DFT on slabs in the DFT code, with no zero-point terms. A learned potential proposed the structures, r²SCAN+rVV10 converged them, and any other method is a single point on those. This sort of step missed our check against measurements. Against 3 measured activation energies of hydrides' and HCl's sticking on Si(001) and Ge(001), with zero-point terms added and the lowest of our mechanisms for each, r²SCAN+rVV10 was off by 0.33 eV on average (98% of their mean size), and too low in each. On the same structures the error was 0.26 eV (77%) in HSE06-D3(BJ), 0.21 eV (62%) in rev-vdW-DF2, 0.19 eV (57%) in RPBE. An apparent activation energy of sticking is only a rough measure of the saddle's energy from the gas. RPBE has no dispersion term, so can put a state that dispersion binds, as it does a large adsorbed molecule, far too high. The methods' agreement is therefore also counted without it."], "members": [{"member": "the crystal's own, at whichever two nearby dimer atoms give the lowest path (bare Ge and bare Ge)", "note": "Its own record lists a doubt.", "r²SCAN+rVV10": 0.91, "HSE06-D3(BJ)": 1.05, "rev-vdW-DF2": 0.96, "RPBE": 1.11}, {"member": "with its top layer of Si, at whichever two nearby dimer atoms give the lowest path (bare Si and bare Si)", "note": "Its own record lists a doubt.", "r²SCAN+rVV10": 0.66, "HSE06-D3(BJ)": 0.73, "rev-vdW-DF2": 0.69, "RPBE": 0.72}], "agreement": {"margin": 0.03, "all methods but RPBE": {"on_each_member's_sign": {"agree": 2, "disagree": 0}, "on_each_pair's_order": {"agree": 1, "disagree": 0}}, "all methods": {"on_each_member's_sign": {"agree": 2, "disagree": 0}, "on_each_pair's_order": {"agree": 1, "disagree": 0}}, "HSE06-D3(BJ) against r²SCAN+rVV10": {"on_each_member's_sign": {"agree": 2, "disagree": 0}, "on_each_pair's_order": {"agree": 1, "disagree": 0}, "mean_difference": 0.105, "mean_absolute_difference_as_percent_of_the_mean_size": 13.4, "mean_absolute_difference_in_changes_between_members_as_percent_of_their_mean_size": 28.0}, "rev-vdW-DF2 against r²SCAN+rVV10": {"on_each_member's_sign": {"agree": 2, "disagree": 0}, "on_each_pair's_order": {"agree": 1, "disagree": 0}, "mean_difference": 0.04, "mean_absolute_difference_as_percent_of_the_mean_size": 5.1, "mean_absolute_difference_in_changes_between_members_as_percent_of_their_mean_size": 8.0}, "RPBE against r²SCAN+rVV10": {"on_each_member's_sign": {"agree": 2, "disagree": 0}, "on_each_pair's_order": {"agree": 1, "disagree": 0}, "mean_difference": 0.13, "mean_absolute_difference_as_percent_of_the_mean_size": 16.6, "mean_absolute_difference_in_changes_between_members_as_percent_of_their_mean_size": 56.0}}}, {"quantity": "the saddle's energy from the gas, in eV", "methods_and_checks": ["Plane-wave PAW DFT on slabs in the DFT code, with no zero-point terms. A learned potential proposed the structures, r²SCAN+rVV10 converged them, and any other method is a single point on those. This sort of step missed our check against measurements. Against 3 measured activation energies of hydrides' and HCl's sticking on Si(001) and Ge(001), with zero-point terms added and the lowest of our mechanisms for each, r²SCAN+rVV10 was off by 0.33 eV on average (98% of their mean size), and too low in each. On the same structures the error was 0.26 eV (77%) in HSE06-D3(BJ), 0.21 eV (62%) in rev-vdW-DF2, 0.19 eV (57%) in RPBE. An apparent activation energy of sticking is only a rough measure of the saddle's energy from the gas. RPBE has no dispersion term, so can put a state that dispersion binds, as it does a large adsorbed molecule, far too high. The methods' agreement is therefore also counted without it."], "members": [{"member": "the crystal's own, at whichever two nearby dimer atoms give the lowest path (bare Ge and bare Ge)", "note": "Its own record lists a doubt.", "r²SCAN+rVV10": 0.37, "HSE06-D3(BJ)": 0.3, "rev-vdW-DF2": 0.52, "RPBE": 1.11}, {"member": "with its top layer of Si, at whichever two nearby dimer atoms give the lowest path (bare Si and bare Si)", "note": "Its own record lists a doubt.", "r²SCAN+rVV10": 0.06, "HSE06-D3(BJ)": -0.06, "rev-vdW-DF2": 0.15, "RPBE": 0.72}], "agreement": {"margin": 0.03, "all methods but RPBE": {"on_each_member's_sign": {"agree": 1, "disagree": 1}, "on_each_pair's_order": {"agree": 1, "disagree": 0}}, "all methods": {"on_each_member's_sign": {"agree": 1, "disagree": 1}, "on_each_pair's_order": {"agree": 1, "disagree": 0}}, "HSE06-D3(BJ) against r²SCAN+rVV10": {"on_each_member's_sign": {"agree": 1, "disagree": 1}, "on_each_pair's_order": {"agree": 1, "disagree": 0}, "mean_difference": -0.095, "mean_absolute_difference_as_percent_of_the_mean_size": 44.2, "mean_absolute_difference_in_changes_between_members_as_percent_of_their_mean_size": 16.1}, "rev-vdW-DF2 against r²SCAN+rVV10": {"on_each_member's_sign": {"agree": 2, "disagree": 0}, "on_each_pair's_order": {"agree": 1, "disagree": 0}, "mean_difference": 0.12, "mean_absolute_difference_as_percent_of_the_mean_size": 55.8, "mean_absolute_difference_in_changes_between_members_as_percent_of_their_mean_size": 19.4}, "RPBE against r²SCAN+rVV10": {"on_each_member's_sign": {"agree": 2, "disagree": 0}, "on_each_pair's_order": {"agree": 1, "disagree": 0}, "mean_difference": 0.7, "mean_absolute_difference_as_percent_of_the_mean_size": 325.6, "mean_absolute_difference_in_changes_between_members_as_percent_of_their_mean_size": 25.8}}}, {"quantity": "the adsorption energy, in eV", "methods_and_checks": ["Plane-wave PAW DFT on slabs in the DFT code, with no zero-point terms. A learned potential proposed the structures, r²SCAN+rVV10 converged them, and any other method is a single point on those. This sort of step missed our check against measurements. Against 3 measured activation energies of hydrides' and HCl's sticking on Si(001) and Ge(001), with zero-point terms added and the lowest of our mechanisms for each, r²SCAN+rVV10 was off by 0.33 eV on average (98% of their mean size), and too low in each. On the same structures the error was 0.26 eV (77%) in HSE06-D3(BJ), 0.21 eV (62%) in rev-vdW-DF2, 0.19 eV (57%) in RPBE. An apparent activation energy of sticking is only a rough measure of the saddle's energy from the gas. RPBE has no dispersion term, so can put a state that dispersion binds, as it does a large adsorbed molecule, far too high. The methods' agreement is therefore also counted without it."], "members": [{"member": "the crystal's own, at whichever two nearby dimer atoms give the lowest path (bare Ge and bare Ge)", "note": "Its own record lists a doubt.", "r²SCAN+rVV10": -0.54, "HSE06-D3(BJ)": -0.75, "rev-vdW-DF2": -0.44, "RPBE": 0.38}, {"member": "with its top layer of Si, at whichever two nearby dimer atoms give the lowest path (bare Si and bare Si)", "note": "Its own record lists a doubt.", "r²SCAN+rVV10": -0.6, "HSE06-D3(BJ)": -0.79, "rev-vdW-DF2": -0.54, "RPBE": 0.19}], "agreement": {"margin": 0.03, "all methods but RPBE": {"on_each_member's_sign": {"agree": 2, "disagree": 0}, "on_each_pair's_order": {"agree": 1, "disagree": 0}}, "all methods": {"on_each_member's_sign": {"agree": 0, "disagree": 2}, "on_each_pair's_order": {"agree": 1, "disagree": 0}}, "HSE06-D3(BJ) against r²SCAN+rVV10": {"on_each_member's_sign": {"agree": 2, "disagree": 0}, "on_each_pair's_order": {"agree": 1, "disagree": 0}, "mean_difference": -0.2, "mean_absolute_difference_as_percent_of_the_mean_size": 35.1, "mean_absolute_difference_in_changes_between_members_as_percent_of_their_mean_size": 33.3}, "rev-vdW-DF2 against r²SCAN+rVV10": {"on_each_member's_sign": {"agree": 2, "disagree": 0}, "on_each_pair's_order": {"agree": 1, "disagree": 0}, "mean_difference": 0.08, "mean_absolute_difference_as_percent_of_the_mean_size": 14.0, "mean_absolute_difference_in_changes_between_members_as_percent_of_their_mean_size": 66.7}, "RPBE against r²SCAN+rVV10": {"on_each_member's_sign": {"agree": 0, "disagree": 2}, "on_each_pair's_order": {"agree": 1, "disagree": 0}, "mean_difference": 0.855, "mean_absolute_difference_as_percent_of_the_mean_size": 150.0, "mean_absolute_difference_in_changes_between_members_as_percent_of_their_mean_size": 216.7}}}, {"quantity": "the reaction energy, in eV", "methods_and_checks": ["Plane-wave PAW DFT on slabs in the DFT code, with no zero-point terms. A learned potential proposed the structures, r²SCAN+rVV10 converged them, and any other method is a single point on those. This sort of step missed our check against measurements. Against 3 measured activation energies of hydrides' and HCl's sticking on Si(001) and Ge(001), with zero-point terms added and the lowest of our mechanisms for each, r²SCAN+rVV10 was off by 0.33 eV on average (98% of their mean size), and too low in each. On the same structures the error was 0.26 eV (77%) in HSE06-D3(BJ), 0.21 eV (62%) in rev-vdW-DF2, 0.19 eV (57%) in RPBE. An apparent activation energy of sticking is only a rough measure of the saddle's energy from the gas. RPBE has no dispersion term, so can put a state that dispersion binds, as it does a large adsorbed molecule, far too high. The methods' agreement is therefore also counted without it."], "members": [{"member": "the crystal's own, at whichever two nearby dimer atoms give the lowest path (bare Ge and bare Ge)", "note": "Its own record lists a doubt.", "r²SCAN+rVV10": -1.96, "HSE06-D3(BJ)": -2.12, "rev-vdW-DF2": -1.6, "RPBE": -1.04}, {"member": "with its top layer of Si, at whichever two nearby dimer atoms give the lowest path (bare Si and bare Si)", "note": "Its own record lists a doubt.", "r²SCAN+rVV10": -2.6, "HSE06-D3(BJ)": -2.73, "rev-vdW-DF2": -2.3, "RPBE": -1.75}], "agreement": {"margin": 0.03, "all methods but RPBE": {"on_each_member's_sign": {"agree": 2, "disagree": 0}, "on_each_pair's_order": {"agree": 1, "disagree": 0}}, "all methods": {"on_each_member's_sign": {"agree": 2, "disagree": 0}, "on_each_pair's_order": {"agree": 1, "disagree": 0}}, "HSE06-D3(BJ) against r²SCAN+rVV10": {"on_each_member's_sign": {"agree": 2, "disagree": 0}, "on_each_pair's_order": {"agree": 1, "disagree": 0}, "mean_difference": -0.145, "mean_absolute_difference_as_percent_of_the_mean_size": 6.4, "mean_absolute_difference_in_changes_between_members_as_percent_of_their_mean_size": 4.7}, "rev-vdW-DF2 against r²SCAN+rVV10": {"on_each_member's_sign": {"agree": 2, "disagree": 0}, "on_each_pair's_order": {"agree": 1, "disagree": 0}, "mean_difference": 0.33, "mean_absolute_difference_as_percent_of_the_mean_size": 14.5, "mean_absolute_difference_in_changes_between_members_as_percent_of_their_mean_size": 9.4}, "RPBE against r²SCAN+rVV10": {"on_each_member's_sign": {"agree": 2, "disagree": 0}, "on_each_pair's_order": {"agree": 1, "disagree": 0}, "mean_difference": 0.885, "mean_absolute_difference_as_percent_of_the_mean_size": 38.8, "mean_absolute_difference_in_changes_between_members_as_percent_of_their_mean_size": 10.9}}}]}